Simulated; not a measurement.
{"formula": "DyBO3", "space_group": "P-1", "property": "elastic stiffness", "method": {"name": "r²SCAN, from the stresses under strains of about 1% with the atoms relaxed, at 0 K", "program": "our DFT code", "known_error": "In our tests of r²SCAN on semiconductors and insulators without moments, the bulk modulus was typically 6% from the measured one (167 crystals), and the shear modulus 4%, mostly too high (57)."}, "notes": ["The constants are the independent ones, in Voigt's notation, with x along a and y in the plane of a and b.", "The first three moduli are a polycrystal's, as Hill's means of Reuss's and Voigt's bounds, and they give the sound speeds and the Debye temperature. The hydrostatic bulk modulus is a single crystal's, in the limit of zero pressure. The minimum conductivity is Cahill's estimate of what vibrations alone would carry in the same solid fully disordered, at high temperature, and isn't the crystal's.", "An elastically stable crystal can still have unstable vibrations.", "With 4f held in the core, any softening from those electrons' order or their response to a strain is left out. In our tests on 19 such crystals of trivalent lanthanides, eight of them elements, the bulk modulus was typically 4% from the measured one.", "The remaining notes are on the crystal's structure and ground state.", "The measured crystal that matches it was made under high pressure, and may be only metastable at normal pressure.", "A real form can lie above another if it is made at high pressure or temperature. DFT can also misrank two forms, as r²SCAN puts rutile above anatase, and hcp Co above bcc.", "Dy is calculated as trivalent, with its 4f electrons held in the core, so their moment and levels are left out. Its PAW file is pslibrary's, regenerated with an added f projector that was set by agreement with VASP.", "The gap in r²SCAN is usually too narrow, but the 4f levels that are left out, above all Pr's and Tb's, can really lie inside a wide gap, and make the real one narrower still."], "caution": "Some of these results are doubtful; see the notes after them.", "structure": {"cell": {"a": 6.109, "b": 6.35, "c": 6.354, "alpha": 92.3, "beta": 107.82, "gamma": 108.03}, "sites": [["Dy", "2i", 0.0542, 0.3435, 0.2712], ["Dy", "2i", 0.4396, 0.2209, 0.8189], ["B", "2i", 0.0225, 0.7863, 0.2386], ["B", "2i", 0.4853, 0.2675, 0.2793], ["O", "2i", 0.0355, 0.0243, 0.774], ["O", "2i", 0.0906, 0.3688, 0.6451], ["O", "2i", 0.1528, 0.7174, 0.1246], ["O", "2i", 0.3697, 0.385, 0.1274], ["O", "2i", 0.3815, 0.8392, 0.7958], ["O", "2i", 0.4451, 0.261, 0.4762]], "relaxed_in": "r²SCAN", "starting_structure": "a measured one from the Crystallography Open Database"}, "values": {"bulk_modulus_GPa": 113, "shear_modulus_GPa": 60.6, "young_modulus_GPa": 154, "poisson_ratio": 0.27, "elastically_stable": true, "elastic_constants_GPa": {"C11": 280, "C12": 97.5, "C13": 85.4, "C22": 252, "C23": 56.9, "C33": 275, "C44": 43.9, "C55": 71.5, "C66": 59.6, "C14": 4.4, "C15": -51.1, "C16": -52.7, "C24": -3.6, "C25": -16.5, "C26": -59.6, "C34": -34.4, "C35": -54.0, "C36": 6.5, "C45": 0.2, "C46": -9.9, "C56": -10.1}, "density_g_per_cm3": 6.66, "hydrostatic_bulk_modulus_GPa": 82.4, "bulk_modulus_bounds_GPa": [82.4, 143], "shear_modulus_bounds_GPa": [48.4, 72.8], "universal_anisotropy_index": 3.3, "bulk_over_shear_modulus": 1.86, "young_moduli_along_x_y_z_GPa": [171, 172, 192], "linear_compressibilities_along_x_y_z_per_TPa": [4.28, 4.55, 3.3], "longitudinal_sound_speed_km_per_s": 5.39, "transverse_sound_speed_km_per_s": 3.02, "mean_sound_speed_km_per_s": 3.36, "debye_temperature_K": 449, "minimum_lattice_thermal_conductivity_W_per_m_K": 1.3}, "measured": ["Measured: density 7.113 g/cm³ (χ-DyBO3 (triclinic), polymorph made under high pressure)."], "ground_state": {"method": "r²SCAN", "program": "our DFT code", "energy_above_hull_meV_per_atom": 23, "magnetic_order_without_4f_moments": "none"}, "notes_on_the_results": {"notes": ["The crystal is so anisotropic that its polycrystal's moduli are only a rough guide.", "The remaining notes are on the crystal's structure and ground state.", "The crystal lies 23 meV per atom above another structure of this formula, one built by analogy with a form of ErBO₃, in space group C2/c."]}, "run_times": {"this_property": ["Our DFT code, r²SCAN relaxation in a fixed cell for the elastic constants, 13 runs (20 atoms, 96 k-points): from 10 s (1 step) to 34 s (5 steps) on 16 vCPUs, summing to 4.8 min."]}}